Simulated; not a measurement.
{"formula": "C10H10Cl2N2O", "space_group": "P-1", "property": "electric field gradients and quadrupole couplings", "method": {"name": "r²SCAN+rVV10", "program": "dft", "known_error": "In our tests on 74 crystals, 83 quadrupole couplings of various elements lay typically 10% from the measured ones, and within 25% four times in five, though small ones can be far off."}, "notes": ["The gradients are for atoms at rest. Vzz is the tensor's principal value of largest size. A coupling is the size of eQVzz/h, for the isotope's tabulated quadrupole moment Q (Stone, IAEA, INDC(NDS)-0833, 2021). A site's number counts its element's sites in the structure's order.", "Our tests had no ²H, and no ¹⁴N in a molecule. Where water or a CH₃, NH₃ or NH₄ group turns, a measured coupling is an average, and can be far smaller.", "The remaining notes are on the crystal's structure and ground state.", "In a crystal of molecules, the gap in r²SCAN+rVV10 was typically 35 to 45% narrower than by G₀W₀ in our tests."], "caution": "Some of these results are doubtful; see the notes after them.", "structure": {"cell": {"a": 7.278, "b": 8.115, "c": 9.701, "alpha": 71.14, "beta": 79.95, "gamma": 87.8}, "sites": [["C", "2i", 0.0613, 0.2741, 0.4677], ["C", "2i", 0.1204, 0.8136, 0.5168], ["C", "2i", 0.1364, 0.4022, 0.3202], ["C", "2i", 0.1756, 0.0711, 0.0785], ["C", "2i", 0.2068, 0.8967, 0.0955], ["C", "2i", 0.2382, 0.1944, 0.9425], ["C", "2i", 0.2988, 0.8456, 0.9784], ["C", "2i", 0.3259, 0.1484, 0.8211], ["C", "2i", 0.3555, 0.9718, 0.8427], ["C", "2i", 0.4012, 0.2873, 0.6791], ["H", "2i", 0.0605, 0.3909, 0.2366], ["H", "2i", 0.1106, 0.8897, 0.5926], ["H", "2i", 0.1036, 0.1114, 0.1694], ["H", "2i", 0.1198, 0.535, 0.3246], ["H", "2i", 0.1674, 0.8989, 0.4046], ["H", "2i", 0.1595, 0.8001, 0.2016], ["H", "2i", 0.2272, 0.7162, 0.5476], ["H", "2i", 0.2849, 0.3861, 0.285], ["H", "2i", 0.3279, 0.7098, 0.9923], ["H", "2i", 0.3551, 0.426, 0.4739], ["O", "2i", 0.4532, 0.6331, 0.3317], ["N", "2i", 0.1397, 0.2364, 0.5828], ["N", "2i", 0.3047, 0.3232, 0.5668], ["Cl", "2i", 0.2055, 0.4134, 0.9226], ["Cl", "2i", 0.4711, 0.9094, 0.6957]], "relaxed_in": "r²SCAN+rVV10", "starting_structure": "a measured one from the Crystallography Open Database"}, "values": {"sites": {"C1": {"Vzz_1e21_V_per_m2": 3.06, "asymmetry": 0.33}, "C2": {"Vzz_1e21_V_per_m2": 0.71, "asymmetry": 0.69}, "C3": {"Vzz_1e21_V_per_m2": 0.73, "asymmetry": 0.79}, "C4": {"Vzz_1e21_V_per_m2": 2.29, "asymmetry": 0.36}, "C5": {"Vzz_1e21_V_per_m2": 3.24, "asymmetry": 0.08}, "C6": {"Vzz_1e21_V_per_m2": -3.28, "asymmetry": 0.81}, "C7": {"Vzz_1e21_V_per_m2": 2.36, "asymmetry": 0.33}, "C8": {"Vzz_1e21_V_per_m2": 1.21, "asymmetry": 0.41}, "C9": {"Vzz_1e21_V_per_m2": -3.26, "asymmetry": 0.78}, "C10": {"Vzz_1e21_V_per_m2": 3.16, "asymmetry": 0.39}, "H1": {"Vzz_1e21_V_per_m2": 2.84, "asymmetry": 0.04, "isotope": "2H", "quadrupole_coupling_size_MHz": 0.196, "highest_NQR_line_MHz": 0.149}, "H2": {"Vzz_1e21_V_per_m2": 2.75, "asymmetry": 0.03, "isotope": "2H", "quadrupole_coupling_size_MHz": 0.19, "highest_NQR_line_MHz": 0.144}, "H3": {"Vzz_1e21_V_per_m2": 2.93, "asymmetry": 0.07, "isotope": "2H", "quadrupole_coupling_size_MHz": 0.202, "highest_NQR_line_MHz": 0.155}, "H4": {"Vzz_1e21_V_per_m2": 2.78, "asymmetry": 0.04, "isotope": "2H", "quadrupole_coupling_size_MHz": 0.192, "highest_NQR_line_MHz": 0.146}, "H5": {"Vzz_1e21_V_per_m2": 2.85, "asymmetry": 0.02, "isotope": "2H", "quadrupole_coupling_size_MHz": 0.197, "highest_NQR_line_MHz": 0.149}, "H6": {"Vzz_1e21_V_per_m2": 2.9, "asymmetry": 0.07, "isotope": "2H", "quadrupole_coupling_size_MHz": 0.201, "highest_NQR_line_MHz": 0.154}, "H7": {"Vzz_1e21_V_per_m2": 2.76, "asymmetry": 0.04, "isotope": "2H", "quadrupole_coupling_size_MHz": 0.191, "highest_NQR_line_MHz": 0.145}, "H8": {"Vzz_1e21_V_per_m2": 2.76, "asymmetry": 0.04, "isotope": "2H", "quadrupole_coupling_size_MHz": 0.191, "highest_NQR_line_MHz": 0.145}, "H9": {"Vzz_1e21_V_per_m2": 2.88, "asymmetry": 0.07, "isotope": "2H", "quadrupole_coupling_size_MHz": 0.199, "highest_NQR_line_MHz": 0.153}, "H10": {"Vzz_1e21_V_per_m2": 2.76, "asymmetry": 0.22, "isotope": "2H", "quadrupole_coupling_size_MHz": 0.19, "highest_NQR_line_MHz": 0.153}, "O": {"Vzz_1e21_V_per_m2": -13.9, "asymmetry": 0.37, "isotope": "17O", "quadrupole_coupling_size_MHz": 8.62, "highest_NQR_line_MHz": 2.52}, "N1": {"Vzz_1e21_V_per_m2": -9.99, "asymmetry": 0.63, "isotope": "14N", "quadrupole_coupling_size_MHz": 4.94, "highest_NQR_line_MHz": 4.48}, "N2": {"Vzz_1e21_V_per_m2": -7.66, "asymmetry": 0.69, "isotope": "14N", "quadrupole_coupling_size_MHz": 3.78, "highest_NQR_line_MHz": 3.49}, "Cl1": {"Vzz_1e21_V_per_m2": 35.2, "asymmetry": 0.13, "Vzz_axis": "towards a neighbouring C", "isotope": "35Cl", "quadrupole_coupling_size_MHz": 69.5, "highest_NQR_line_MHz": 34.8}, "Cl2": {"Vzz_1e21_V_per_m2": 35.3, "asymmetry": 0.1, "Vzz_axis": "towards a neighbouring C", "isotope": "35Cl", "quadrupole_coupling_size_MHz": 69.8, "highest_NQR_line_MHz": 35.0}}}, "ground_state": {"method": "r²SCAN+rVV10", "program": "dft", "energy_above_hull_meV_per_atom": 336, "magnetic_order": "none"}, "notes_on_the_results": {"notes": ["By Löwdin's projections, Cl1's p orbital along the axis of Vzz holds 1.27 electrons, and the two across it 1.94 each on average; Cl2's p orbital along the axis of Vzz holds 1.27 electrons, and the two across it 1.93 each on average. These counts move charge from anions to cations, so they compare only between sites with like neighbours, and to about 0.03 electron. In our tests such counts followed large changes of a gradient, but not always those of about 10%.", "Where the asymmetry is near 1, Vzz's sign and axis say little."]}, "run_times": {"this_property": ["r²SCAN+rVV10 single point with electric field gradients (50 atoms, 80 k-points): 22 s on 16 vCPUs (AMD EPYC).", "r²SCAN+rVV10 single point (50 atoms, 80 k-points): 29 s on 16 vCPUs (AMD EPYC).", "Together these used 14 vCPU-minutes."]}}